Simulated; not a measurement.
{"pair": "Cu–Sb", "atomic_numbers": [29, 51], "series": ["Short-range repulsion between Cu and another atom", "Short-range repulsion between Sb and another atom"], "about": "The energy of two neutral atoms as they're pushed together, over that of the separate atoms in the same method. It sets how an ion scatters and slows in plasma etching, sputtering and implantation. Each value is that of the lowest electronic state found with the nuclei at rest. A real collision can be too fast to stay in that state, and can eject electrons, and in a solid the neighbours change the last few eV.", "method": "All-electron calculations in PySCF, spin-unrestricted, with scalar relativity (spin-free X2C), Gaussian nuclei, density fitting and no spin–orbit coupling. The basis is Dyall's uncontracted all-electron triple-zeta one, to which we added even-tempered diffuse functions, and d and f functions in its gaps. It has no counterpoise correction. Of the functionals, r²SCAN is the main one, and only ωB97M-V has a term for dispersion.", "search": "At each distance r²SCAN searched the spins and the numbers of filled σ, π, δ and φ orbitals, in the like double-zeta basis, with real orbitals and the symmetry C2v. It moved one electron at a time, tried the neighbouring distances' configurations and orbitals, and tried opposite spins on the two atoms. The other methods ranked up to twelve of its configurations within 2 eV of its lowest, in that basis. Its own lowest few and each of theirs were then run in the triple-zeta basis, where each method gives its lowest. They all start from r²SCAN's orbitals, so they can miss a state that it puts higher or lacks, as where Hartree–Fock would part the two spins further, or slide into another of the same symmetry. No solution's stability was tested, so one may be a saddle point, and too high. For each free atom, up to eight within 2 eV were run in every method. A d-block atom was also run from every high-spin filling of its s and d orbitals, and of their hybrids. Under about 100 eV, Hartree–Fock then made a like search of its own for the pair, and gives the lower of its two results. MP2 and CCSD(T) weren't run on that search's states.", "correlated_methods": "CCSD(T) is unrestricted MP2 in the triple-zeta basis, plus the difference between CCSD(T) and MP2 in the double-zeta one, without its highest empty orbitals. For the pair it's the lowest over the configurations that are lowest in r²SCAN, ωB97M-V or MP2. A run with an amplitude over 0.6 has broken down, and isn't counted, for the pair or for an atom. CCSD(T) also needs the same Hartree–Fock determinant in both bases. So under 100 eV it isn't given where a jump in the difference between their MP2 correlation energies suggests otherwise, as at about 0.2% of points. MP2 and CCSD(T) correlate the outer 26 of the 80 electrons, and are given only at distances where a gap still lies between those and the rest. In MP2 tests of four heavy pairs that freeze shallow shells, that raised the repulsion by up to 4% at 20 to 110 eV, and by up to 16% at a few eV.", "formulas": "ZBL, Kr–C and Molière aren't calculations of this pair. They're the general screened Coulomb formulas that simulators of sputtering and implantation use, with the last two on Firsov's screening length, as in SDTrimSP's manual (Mutzke et al., report IPP 2019-02).", "numerical_checks": "A sample of 89 pairs was searched again, about twice as widely. Atoms with open d shells are the hardest to search, and there is one such atom in 39 of those pairs, and two in 14. Of the sample's 1845 distances, the second search was over 0.05 eV lower at 5 (at worst by 0.08 eV, for Mg–La at 2.2 Å, or 4% of its energy of 2.11 eV), and the first at 4 (at worst by 0.12 eV, for Br–Zr at 2 Å, or 7.1% of its energy of -1.67 eV). At 24 test geometries of 12 pairs, a much finer grid, exact integrals on the same density, and dropping fewer nearly dependent functions each moved r²SCAN's repulsion by at most 0.004 eV, and at most 0.7%.", "lab_check": "This sort of pair hasn't been checked against measurements, which we have only for pairs of noble gases. Pairs of noble gases missed our check against 26 curves of 14 pairs, which were fitted to the scattering of fast beams between 1954 and 1974, and mostly come from one review (Leonas, Sov. Phys. Usp. 15, 266 (1973)). At the middles of those curves, from 0.4 to 78 eV, r²SCAN's closest approach is off by a mean 5.4% (the mark was 5%, the signed mean is +3.7% and the worst 13%), CCSD(T)'s by 5.4% and the ZBL formula's by 9.7%. In its changes between pairs, of a mean 0.61 Å, r²SCAN is off by 21% (the mark was a third), with the right sign in 219 of the 222 over 0.1 Å.", "free_atoms_in_r²SCAN": {"Cu": {"spin": 1, "highest_filled_level_eV": -4.91}, "Sb": {"spin": 3, "highest_filled_level_eV": -5.83}}, "energies_eV": [{"distance_Å": 0.3, "r²SCAN": 9119.6, "LDA": 9096.9, "PBE0": 9114.6, "ωB97M-V": 9119.7, "Hartree–Fock": 9129.9, "ZBL": 9311.2, "Kr–C": 8950.5, "Molière": 9435.0}, {"distance_Å": 0.35, "r²SCAN": 6121.2, "LDA": 6102.4, "PBE0": 6117.4, "ωB97M-V": 6122.1, "Hartree–Fock": 6130.8, "ZBL": 6255.5, "Kr–C": 6014.9, "Molière": 6624.0}, {"distance_Å": 0.4, "r²SCAN": 4291.9, "LDA": 4275.8, "PBE0": 4288.4, "ωB97M-V": 4292.2, "Hartree–Fock": 4299.0, "ZBL": 4348.7, "Kr–C": 4172.4, "Molière": 4797.6}, {"distance_Å": 0.45, "r²SCAN": 3069.1, "LDA": 3056.4, "PBE0": 3066.7, "ωB97M-V": 3069.9, "Hartree–Fock": 3076.0, "ZBL": 3107.0, "Kr–C": 2969.2, "Molière": 3552.9}, {"distance_Å": 0.5, "r²SCAN": 2183.7, "LDA": 2173.7, "PBE0": 2181.8, "ωB97M-V": 2184.5, "Hartree–Fock": 2188.0, "ZBL": 2269.9, "Kr–C": 2158.3, "Molière": 2674.6}, {"distance_Å": 0.6, "r²SCAN": 1171.0, "LDA": 1164.3, "PBE0": 1170.2, "ωB97M-V": 1172.0, "Hartree–Fock": 1174.6, "ZBL": 1276.5, "Kr–C": 1200.2, "Molière": 1569.0}, {"distance_Å": 0.7, "r²SCAN": 681.8, "LDA": 676.8, "PBE0": 681.6, "ωB97M-V": 683.0, "Hartree–Fock": 685.9, "MP2": 684.3, "CCSD(T)": 684.0, "ZBL": 756.5, "Kr–C": 703.4, "Molière": 950.2}, {"distance_Å": 0.8, "r²SCAN": 418.2, "LDA": 414.1, "PBE0": 418.3, "ωB97M-V": 419.4, "Hartree–Fock": 422.7, "MP2": 420.5, "CCSD(T)": 420.4, "ZBL": 466.1, "Kr–C": 428.6, "Molière": 588.2}, {"distance_Å": 0.9, "r²SCAN": 261.6, "LDA": 258.0, "PBE0": 262.1, "ωB97M-V": 263.0, "Hartree–Fock": 267.6, "MP2": 263.2, "CCSD(T)": 263.7, "ZBL": 296.0, "Kr–C": 268.8, "Molière": 370.0}, {"distance_Å": 1.0, "r²SCAN": 161.8, "LDA": 158.8, "PBE0": 162.2, "ωB97M-V": 162.8, "Hartree–Fock": 166.4, "MP2": 162.3, "CCSD(T)": 162.8, "ZBL": 192.8, "Kr–C": 172.3, "Molière": 235.7}, {"distance_Å": 1.1, "r²SCAN": 99.69, "LDA": 97.55, "PBE0": 100.2, "ωB97M-V": 100.7, "Hartree–Fock": 103.1, "MP2": 99.95, "CCSD(T)": 100.3, "ZBL": 128.3, "Kr–C": 112.3, "Molière": 151.7}, {"distance_Å": 1.2, "r²SCAN": 62.04, "LDA": 60.29, "PBE0": 62.55, "ωB97M-V": 62.92, "Hartree–Fock": 64.97, "MP2": 62.2, "CCSD(T)": 62.45, "ZBL": 87.08, "Kr–C": 74.08, "Molière": 98.46}, {"distance_Å": 1.3, "r²SCAN": 38.81, "LDA": 37.19, "PBE0": 39.37, "ωB97M-V": 39.69, "Hartree–Fock": 41.71, "MP2": 38.96, "CCSD(T)": 39.23, "ZBL": 60.12, "Kr–C": 49.37, "Molière": 64.34}, {"distance_Å": 1.4, "r²SCAN": 23.95, "LDA": 22.5, "PBE0": 24.51, "ωB97M-V": 24.75, "Hartree–Fock": 27.21, "MP2": 24.09, "CCSD(T)": 24.38, "ZBL": 42.18, "Kr–C": 33.16, "Molière": 42.3}, {"distance_Å": 1.5, "r²SCAN": 14.43, "LDA": 13.13, "PBE0": 14.99, "ωB97M-V": 15.16, "Hartree–Fock": 17.69, "MP2": 14.59, "CCSD(T)": 14.89, "ZBL": 30.03, "Kr–C": 22.41, "Molière": 27.95}, {"distance_Å": 1.6, "r²SCAN": 8.267, "LDA": 7.074, "PBE0": 8.806, "ωB97M-V": 8.925, "Hartree–Fock": 11.49, "MP2": 8.45, "CCSD(T)": 8.743, "ZBL": 21.66, "Kr–C": 15.23, "Molière": 18.55}, {"distance_Å": 1.8, "r²SCAN": 1.641, "LDA": 0.636, "PBE0": 2.129, "ωB97M-V": 2.167, "Hartree–Fock": 4.657, "MP2": 1.899, "CCSD(T)": 2.13, "ZBL": 11.68, "Kr–C": 7.125, "Molière": 8.264}, {"distance_Å": 2.0, "r²SCAN": -1.078, "LDA": -1.93, "PBE0": -0.656, "ωB97M-V": -0.666, "Hartree–Fock": 1.605, "MP2": -0.734, "CCSD(T)": -0.602, "ZBL": 6.552, "Kr–C": 3.378, "Molière": 3.728}, {"distance_Å": 2.2, "r²SCAN": -2.04, "LDA": -2.771, "PBE0": -1.691, "ωB97M-V": -1.724, "Hartree–Fock": 0.278, "MP2": -1.632, "CCSD(T)": -1.599, "ZBL": 3.79, "Kr–C": 1.619, "Molière": 1.698}], "closest_approach": {"about": "The turning point of a head-on collision with that energy in the centre-of-mass frame, by interpolating each method's energies.", "values": [{"energy_eV": 1, "distance_Å": {"r²SCAN": 1.834, "LDA": 1.782, "PBE0": 1.861, "ωB97M-V": 1.862, "Hartree–Fock": 2.065, "MP2": 1.849, "CCSD(T)": 1.862, "ZBL": 2.723, "Kr–C": 2.332, "Molière": 2.336}, "formulas'_errors_in_%_of_r²SCAN's_distance": {"ZBL": 48.5, "Kr–C": 27.2, "Molière": 27.4}, "of_the_methods_but_Hartree–Fock": {"spread_in_%_of_r²SCAN's_distance": 4.4, "against_ZBL": "all stop the atoms closer together"}}, {"energy_eV": 3, "distance_Å": {"r²SCAN": 1.741, "LDA": 1.704, "PBE0": 1.761, "ωB97M-V": 1.763, "Hartree–Fock": 1.89, "MP2": 1.751, "CCSD(T)": 1.761, "ZBL": 2.288, "Kr–C": 2.032, "Molière": 2.055}, "formulas'_errors_in_%_of_r²SCAN's_distance": {"ZBL": 31.4, "Kr–C": 16.7, "Molière": 18.0}, "of_the_methods_but_Hartree–Fock": {"spread_in_%_of_r²SCAN's_distance": 3.4, "against_ZBL": "all stop the atoms closer together"}}, {"energy_eV": 10, "distance_Å": {"r²SCAN": 1.567, "LDA": 1.546, "PBE0": 1.577, "ωB97M-V": 1.579, "Hartree–Fock": 1.632, "MP2": 1.57, "CCSD(T)": 1.576, "ZBL": 1.853, "Kr–C": 1.71, "Molière": 1.753}, "formulas'_errors_in_%_of_r²SCAN's_distance": {"ZBL": 18.2, "Kr–C": 9.1, "Molière": 11.8}, "of_the_methods_but_Hartree–Fock": {"spread_in_%_of_r²SCAN's_distance": 2.1, "against_ZBL": "all stop the atoms closer together"}}, {"energy_eV": 30, "distance_Å": {"r²SCAN": 1.354, "LDA": 1.343, "PBE0": 1.358, "ωB97M-V": 1.36, "Hartree–Fock": 1.377, "MP2": 1.355, "CCSD(T)": 1.357, "ZBL": 1.5, "Kr–C": 1.425, "Molière": 1.483}, "formulas'_errors_in_%_of_r²SCAN's_distance": {"ZBL": 10.8, "Kr–C": 5.3, "Molière": 9.5}, "of_the_methods_but_Hartree–Fock": {"spread_in_%_of_r²SCAN's_distance": 1.2, "against_ZBL": "all stop the atoms closer together"}}, {"energy_eV": 100, "distance_Å": {"r²SCAN": 1.099, "LDA": 1.095, "PBE0": 1.1, "ωB97M-V": 1.102, "Hartree–Fock": 1.106, "MP2": 1.1, "CCSD(T)": 1.101, "ZBL": 1.164, "Kr–C": 1.128, "Molière": 1.196}, "formulas'_errors_in_%_of_r²SCAN's_distance": {"ZBL": 5.9, "Kr–C": 2.6, "Molière": 8.8}, "of_the_methods_but_Hartree–Fock": {"spread_in_%_of_r²SCAN's_distance": 0.6, "against_ZBL": "all stop the atoms closer together"}}, {"energy_eV": 300, "distance_Å": {"r²SCAN": 0.871, "LDA": 0.868, "PBE0": 0.871, "ωB97M-V": 0.872, "Hartree–Fock": 0.875, "MP2": 0.872, "CCSD(T)": 0.872, "ZBL": 0.897, "Kr–C": 0.876, "Molière": 0.946}, "formulas'_errors_in_%_of_r²SCAN's_distance": {"ZBL": 3.0, "Kr–C": 0.6, "Molière": 8.7}, "of_the_methods_but_Hartree–Fock": {"spread_in_%_of_r²SCAN's_distance": 0.5, "against_ZBL": "all stop the atoms closer together"}}, {"energy_eV": 1000, "distance_Å": {"r²SCAN": 0.628, "LDA": 0.627, "PBE0": 0.628, "ωB97M-V": 0.628, "Hartree–Fock": 0.629, "ZBL": 0.646, "Kr–C": 0.633, "Molière": 0.69}, "formulas'_errors_in_%_of_r²SCAN's_distance": {"ZBL": 2.8, "Kr–C": 0.8, "Molière": 9.8}, "of_the_methods_but_Hartree–Fock": {"spread_in_%_of_r²SCAN's_distance": 0.2, "against_ZBL": "all stop the atoms closer together"}}, {"energy_eV": 3000, "distance_Å": {"r²SCAN": 0.4534, "LDA": 0.4528, "PBE0": 0.4533, "ωB97M-V": 0.4534, "Hartree–Fock": 0.4537, "ZBL": 0.4554, "Kr–C": 0.4484, "Molière": 0.4795}, "formulas'_errors_in_%_of_r²SCAN's_distance": {"ZBL": 0.5, "Kr–C": -1.1, "Molière": 5.8}, "of_the_methods_but_Hartree–Fock": {"spread_in_%_of_r²SCAN's_distance": 0.1, "against_ZBL": "all stop the atoms closer together"}}]}, "momentum_transfer_cross_section": {"about": "The classical scattering integral of 1 − cos θ over the impact area, at that energy in the centre-of-mass frame, by our own quadrature. A calculated curve counts only where it's positive, so the pair's attraction is left out. The nuclear stopping is the energy that the moving atom loses to one at rest, integrated over the impact area, and so is that area times half its loss in a head-on collision. It's for the elements' mean masses, and leaves out electronic stopping.", "values": [{"energy_eV": 100, "area_Å²": {"r²SCAN": 4.35, "LDA": 4.31, "PBE0": 4.36, "ωB97M-V": 4.37, "Hartree–Fock": 4.4, "MP2": 4.35, "CCSD(T)": 4.36, "ZBL": 4.96, "Kr–C": 4.61, "Molière": 5.12}, "formulas'_errors_in_%_of_r²SCAN's_area": {"ZBL": 13.9, "Kr–C": 6.1, "Molière": 17.7}, "nuclear_stopping": {"Cu on Sb": {"energy_in_the_laboratory_eV": 152, "eV_Å²": {"r²SCAN": 298.0, "ZBL": 340.0}}, "Sb on Cu": {"energy_in_the_laboratory_eV": 292, "eV_Å²": {"r²SCAN": 572.0, "ZBL": 651.0}}}}, {"energy_eV": 300, "area_Å²": {"r²SCAN": 2.82, "LDA": 2.8, "PBE0": 2.82, "ωB97M-V": 2.82, "Hartree–Fock": 2.84, "MP2": 2.82, "CCSD(T)": 2.82, "ZBL": 3.02, "Kr–C": 2.87, "Molière": 3.31}, "formulas'_errors_in_%_of_r²SCAN's_area": {"ZBL": 7.0, "Kr–C": 1.9, "Molière": 17.3}, "nuclear_stopping": {"Cu on Sb": {"energy_in_the_laboratory_eV": 457, "eV_Å²": {"r²SCAN": 580.0, "ZBL": 621.0}}, "Sb on Cu": {"energy_in_the_laboratory_eV": 875, "eV_Å²": {"r²SCAN": 1110.0, "ZBL": 1190.0}}}}, {"energy_eV": 1000, "area_Å²": {"r²SCAN": 1.54, "LDA": 1.53, "PBE0": 1.54, "ωB97M-V": 1.54, "Hartree–Fock": 1.55, "ZBL": 1.62, "Kr–C": 1.56, "Molière": 1.85}, "formulas'_errors_in_%_of_r²SCAN's_area": {"ZBL": 5.3, "Kr–C": 1.1, "Molière": 19.8}, "nuclear_stopping": {"Cu on Sb": {"energy_in_the_laboratory_eV": 1522, "eV_Å²": {"r²SCAN": 1060.0, "ZBL": 1110.0}}, "Sb on Cu": {"energy_in_the_laboratory_eV": 2916, "eV_Å²": {"r²SCAN": 2020.0, "ZBL": 2130.0}}}}, {"energy_eV": 3000, "area_Å²": {"r²SCAN": 0.817, "LDA": 0.815, "PBE0": 0.816, "ωB97M-V": 0.817, "Hartree–Fock": 0.817, "ZBL": 0.842, "Kr–C": 0.815, "Molière": 0.954}, "formulas'_errors_in_%_of_r²SCAN's_area": {"ZBL": 3.1, "Kr–C": -0.3, "Molière": 16.8}, "nuclear_stopping": {"Cu on Sb": {"energy_in_the_laboratory_eV": 4566, "eV_Å²": {"r²SCAN": 1680.0, "ZBL": 1730.0}}, "Sb on Cu": {"energy_in_the_laboratory_eV": 8748, "eV_Å²": {"r²SCAN": 3220.0, "ZBL": 3320.0}}}}]}, "electronic_states": {"about": "In r²SCAN. The screening is the energy as a share of the bare nuclei's repulsion. The spin is the excess of electrons with one spin over those with the other, or 2S. Where S² is well over S(S + 1), the determinant mixes several spin states, and its spin needn't be the true ground state's. Other methods' spins are given where their lowest configuration's differs. A dipole is positive if the second atom's end is. The next configuration's energy is over the lowest's, and is given only where one that was run lies within 1 eV. It has to differ in its numbers of σ, π, δ or φ electrons, or of doubly filled orbitals.", "values": [{"distance_Å": 0.3, "screening": 0.128, "electrons": "30 σ, 34 π, 12 δ, 4 φ", "spin": 2, "S²": 2.02, "highest_filled_level_eV": -2.88, "dipole_D": -1.98, "next_configuration_eV": 0.95, "starts_tried": 14}, {"distance_Å": 0.35, "screening": 0.101, "electrons": "30 σ, 36 π, 12 δ, 2 φ", "spin": 0, "S²": 1.0, "highest_filled_level_eV": -2.33, "dipole_D": 1.33, "next_configuration_eV": 0.89, "starts_tried": 20}, {"distance_Å": 0.4, "screening": 0.0806, "electrons": "31 σ, 36 π, 12 δ, 1 φ", "spin": 2, "S²": 2.0, "highest_filled_level_eV": -2.68, "dipole_D": 0.48, "spin_in_other_methods": {"LDA": 0, "PBE0": 0, "ωB97M-V": 0}, "next_configuration_eV": 0.08, "starts_tried": 13}, {"distance_Å": 0.45, "screening": 0.0648, "electrons": "32 σ, 36 π, 12 δ", "spin": 0, "S²": 0.0, "highest_filled_level_eV": -7.29, "dipole_D": -1.3, "starts_tried": 7}, {"distance_Å": 0.5, "screening": 0.0513, "electrons": "32 σ, 36 π, 12 δ", "spin": 0, "S²": 0.0, "highest_filled_level_eV": -7.04, "dipole_D": -0.98, "starts_tried": 5}, {"distance_Å": 0.6, "screening": 0.033, "electrons": "32 σ, 36 π, 12 δ", "spin": 0, "S²": 0.0, "highest_filled_level_eV": -6.51, "dipole_D": -1.74, "starts_tried": 5}, {"distance_Å": 0.7, "screening": 0.0224, "electrons": "32 σ, 36 π, 12 δ", "spin": 0, "S²": 0.0, "highest_filled_level_eV": -7.25, "dipole_D": -1.19, "starts_tried": 5}, {"distance_Å": 0.8, "screening": 0.0157, "electrons": "32 σ, 36 π, 12 δ", "spin": 0, "S²": 0.0, "highest_filled_level_eV": -7.24, "dipole_D": -0.13, "starts_tried": 6}, {"distance_Å": 0.9, "screening": 0.0111, "electrons": "32 σ, 36 π, 12 δ", "spin": 0, "S²": 0.0, "highest_filled_level_eV": -6.73, "dipole_D": -0.86, "starts_tried": 8}, {"distance_Å": 1.0, "screening": 0.0076, "electrons": "32 σ, 36 π, 12 δ", "spin": 0, "S²": 0.0, "highest_filled_level_eV": -5.78, "dipole_D": -1.67, "next_configuration_eV": 0.27, "starts_tried": 11}, {"distance_Å": 1.1, "screening": 0.00515, "electrons": "33 σ, 35 π, 12 δ", "spin": 2, "S²": 2.01, "highest_filled_level_eV": -5.55, "dipole_D": 0.31, "next_configuration_eV": 0.34, "starts_tried": 11}, {"distance_Å": 1.2, "screening": 0.0035, "electrons": "33 σ, 35 π, 12 δ", "spin": 2, "S²": 2.01, "highest_filled_level_eV": -5.19, "dipole_D": 0.12, "next_configuration_eV": 0.41, "starts_tried": 11}, {"distance_Å": 1.3, "screening": 0.00237, "electrons": "34 σ, 34 π, 12 δ", "spin": 2, "S²": 2.01, "highest_filled_level_eV": -5.24, "dipole_D": 0.09, "next_configuration_eV": 0.22, "starts_tried": 11}, {"distance_Å": 1.4, "screening": 0.00157, "electrons": "34 σ, 34 π, 12 δ", "spin": 2, "S²": 2.01, "highest_filled_level_eV": -5.48, "dipole_D": -0.43, "next_configuration_eV": 0.72, "starts_tried": 10}, {"distance_Å": 1.5, "screening": 0.00102, "electrons": "34 σ, 34 π, 12 δ", "spin": 2, "S²": 2.01, "highest_filled_level_eV": -5.65, "dipole_D": -0.85, "starts_tried": 10}, {"distance_Å": 1.6, "screening": 0.000621, "electrons": "34 σ, 34 π, 12 δ", "spin": 2, "S²": 2.01, "highest_filled_level_eV": -5.56, "dipole_D": -1.18, "starts_tried": 12}, {"distance_Å": 1.8, "screening": 0.000139, "electrons": "34 σ, 34 π, 12 δ", "spin": 2, "S²": 2.01, "highest_filled_level_eV": -5.36, "dipole_D": -1.61, "starts_tried": 17}, {"distance_Å": 2.0, "screening": -0.000101, "electrons": "34 σ, 34 π, 12 δ", "spin": 2, "S²": 2.01, "highest_filled_level_eV": -5.25, "dipole_D": -1.84, "starts_tried": 17}, {"distance_Å": 2.2, "screening": -0.000211, "electrons": "34 σ, 34 π, 12 δ", "spin": 2, "S²": 2.01, "highest_filled_level_eV": -5.21, "dipole_D": -1.91, "starts_tried": 17}]}, "convergence_with_the_basis": [{"distance_Å": 0.45, "r²SCAN_eV": {"double_zeta": 3112.8, "triple_zeta": 3069.1, "quadruple_zeta": 3059.0}, "triple_over_quadruple_in_%": 0.3}, {"distance_Å": 0.9, "r²SCAN_eV": {"double_zeta": 265.7, "triple_zeta": 261.6, "quadruple_zeta": 261.1}, "triple_over_quadruple_in_%": 0.2}, {"distance_Å": 1.4, "r²SCAN_eV": {"double_zeta": 24.3, "triple_zeta": 23.95, "quadruple_zeta": 23.87}, "triple_over_quadruple_in_%": 0.3}, {"distance_Å": 1.8, "r²SCAN_eV": {"double_zeta": 1.769, "triple_zeta": 1.641, "quadruple_zeta": 1.603}, "triple_over_quadruple_in_%": 2.4}], "against_VASP": {"about": "How close VASP's PAW files can come. These are other runs than those above: r²SCAN without spin and with Fermi smearing of 0.3 eV, for the pair and its atoms, so that both codes treat spin and occupations alike. The values are free energies. VASP had its PBE-made files, a cubic box of 11 Å and the stated cutoff. Its error is against PySCF with all electrons, and includes those of its frozen cores, its overlapping spheres, its cutoff and its box, and that of PySCF's basis. The box's reached 3.5% in tests with Cs, at 3 eV. VASP's error is given as a percentage only where the all-electron repulsion is over 3 eV. A null is a run that didn't converge or finish, as VASP's may not where its spheres overlap far.", "values": [{"distance_Å": 1.0, "all_electrons_eV": 160.8, "VASP_eV": {"Cu and Sb at 400 eV": 19.12, "Cu_pv and Sb at 400 eV": 15.45, "Cu_sv_GW and Sb_sv_GW at 900 eV": 161.2}, "error_in_%": {"Cu and Sb at 400 eV": -88.1, "Cu_pv and Sb at 400 eV": -90.4, "Cu_sv_GW and Sb_sv_GW at 900 eV": 0.2}}, {"distance_Å": 1.1, "all_electrons_eV": 98.78, "VASP_eV": {"Cu and Sb at 400 eV": 18.48, "Cu_pv and Sb at 400 eV": 20.11, "Cu_sv_GW and Sb_sv_GW at 900 eV": 97.89}, "error_in_%": {"Cu and Sb at 400 eV": -81.3, "Cu_pv and Sb at 400 eV": -79.6, "Cu_sv_GW and Sb_sv_GW at 900 eV": -0.9}}, {"distance_Å": 1.2, "all_electrons_eV": 61.18, "VASP_eV": {"Cu and Sb at 400 eV": 18.49, "Cu_pv and Sb at 400 eV": 22.75, "Cu_sv_GW and Sb_sv_GW at 900 eV": 61.12}, "error_in_%": {"Cu and Sb at 400 eV": -69.8, "Cu_pv and Sb at 400 eV": -62.8, "Cu_sv_GW and Sb_sv_GW at 900 eV": -0.1}}, {"distance_Å": 1.3, "all_electrons_eV": 37.99, "VASP_eV": {"Cu and Sb at 400 eV": 17.12, "Cu_pv and Sb at 400 eV": 21.4, "Cu_sv_GW and Sb_sv_GW at 900 eV": 38.06}, "error_in_%": {"Cu and Sb at 400 eV": -54.9, "Cu_pv and Sb at 400 eV": -43.7, "Cu_sv_GW and Sb_sv_GW at 900 eV": 0.2}}, {"distance_Å": 1.4, "all_electrons_eV": 23.28, "VASP_eV": {"Cu and Sb at 400 eV": 14.05, "Cu_pv and Sb at 400 eV": 17.03, "Cu_sv_GW and Sb_sv_GW at 900 eV": 23.27}, "error_in_%": {"Cu and Sb at 400 eV": -39.6, "Cu_pv and Sb at 400 eV": -26.9, "Cu_sv_GW and Sb_sv_GW at 900 eV": 0.0}}, {"distance_Å": 1.5, "all_electrons_eV": 13.8, "VASP_eV": {"Cu and Sb at 400 eV": 10.09, "Cu_pv and Sb at 400 eV": 11.7, "Cu_sv_GW and Sb_sv_GW at 900 eV": 13.76}, "error_in_%": {"Cu and Sb at 400 eV": -26.9, "Cu_pv and Sb at 400 eV": -15.2, "Cu_sv_GW and Sb_sv_GW at 900 eV": -0.3}}, {"distance_Å": 1.6, "all_electrons_eV": 7.636, "VASP_eV": {"Cu and Sb at 400 eV": 6.226, "Cu_pv and Sb at 400 eV": 6.9, "Cu_sv_GW and Sb_sv_GW at 900 eV": 7.595}, "error_in_%": {"Cu and Sb at 400 eV": -18.5, "Cu_pv and Sb at 400 eV": -9.6, "Cu_sv_GW and Sb_sv_GW at 900 eV": -0.5}}, {"distance_Å": 1.8, "all_electrons_eV": 1.017, "VASP_eV": {"Cu and Sb at 400 eV": 0.786, "Cu_pv and Sb at 400 eV": 0.825, "Cu_sv_GW and Sb_sv_GW at 900 eV": 0.978}}, {"distance_Å": 2.0, "all_electrons_eV": -1.677, "VASP_eV": {"Cu and Sb at 400 eV": -1.727, "Cu_pv and Sb at 400 eV": -1.741, "Cu_sv_GW and Sb_sv_GW at 900 eV": -1.708}}, {"distance_Å": 2.2, "all_electrons_eV": -2.6, "VASP_eV": {"Cu and Sb at 400 eV": -2.607, "Cu_pv and Sb at 400 eV": -2.621, "Cu_sv_GW and Sb_sv_GW at 900 eV": -2.621}}]}, "run_times": ["a free atom's levels in PySCF, in r²SCAN and then Hartree–Fock, to choose its frozen core, 2 runs (1 atoms): 3 to 17 s each on 16 vCPUs (AMD EPYC).", "all-electron runs of a free atom in PySCF: a search of its configurations in r²SCAN, and then LDA, PBE0, ωB97M-V, Hartree–Fock, MP2 and CCSD(T), 2 runs (1 atoms): 24 to 137 s each on 16 vCPUs (AMD EPYC).", "all-electron runs of the pair at each distance in PySCF: a search of its configurations in r²SCAN, and then LDA, PBE0, ωB97M-V, Hartree–Fock, MP2 and CCSD(T) (2 atoms): 1,407 s on 32 vCPUs (AMD EPYC).", "a search of the pair's configurations, in all-electron Hartree–Fock in PySCF (2 atoms): 1,476 s on 16 vCPUs (AMD EPYC).", "all-electron runs of a free atom in PySCF, from each high-spin filling of its s and d orbitals: r²SCAN, LDA, PBE0, ωB97M-V, Hartree–Fock, MP2 and CCSD(T) (1 atoms): 27 s on 16 vCPUs (AMD EPYC).", "all-electron r²SCAN single points without spin in PySCF, of the pair and its atoms (2 atoms): 161 s on 16 vCPUs (AMD EPYC)."]}